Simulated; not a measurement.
{"formula": "LiYbBi", "space_group": "Pnma", "property": "Seebeck coefficient against doping and temperature", "of": {"carriers": "holes"}, "method": {"name": "Boltzmann equation at a constant relaxation time, on r²SCAN's bands with spin–orbit coupling and without rVV10", "program": "The DFT code and BoltzTraP2 26.3.1", "known_error": "In our tests on six undoped semimetals at 300 K, it had the wrong sign in four, and missed the measured coefficients by 9 to 177 μV/K. In later tests with the DFT code on ScAs and WSi₂, whose bands overlap by over 1 eV, it had the right signs, and missed their small coefficients by up to 7 μV/K. Our only test on a doped crystal whose bands overlap by over 0.1 eV in r²SCAN was Cu₃SbSe₄, which is really a semiconductor, and there it missed measured coefficients by up to 340 μV/K. Our checks add no k-points between the lines that a note describes, so a value can occasionally be off by several times what they show, above all where many bands cross near an edge, as in a supercell."}, "notes": ["Each mass is that of one parabolic band with as many holes and the same conductivity or Seebeck coefficient. Those are of the holes alone, and count the undoped crystal's own among them.", "The values without an axis are for grains of all orientations side by side.", "While one sign of carrier conducts, the coefficient depends on how the relaxation time changes with energy, and not on its length. The second set of values has scattering in proportion to the density of states, which in doped crystals missed measurements by more, nearly always falling short, and sometimes had the wrong sign. Among undoped semimetals it had the measured sign in CoSi, NbP, NbAs, TaAs and ScAs, but on r²SCAN's bands not in Fe₂VAl.", "Doping only moves the Fermi level in the static crystal's bands, which is crude at 10²¹ per cm³. Phonon drag and polarons are left out, and whether the crystal can be so doped or so heated isn't calculated.", "The remaining notes are on the crystal's structure and ground state.", "r²SCAN binds trivalent Yb too weakly, by about 0.6 eV for each Yb atom beyond its usual error, and divalent YbCl₂ by 0.4, in our tests against measurement."], "caution": "Some of these results are doubtful; see the notes after them.", "structure": {"cell": {"a": 7.585, "b": 4.687, "c": 8.342}, "sites": [["Li", "4c", 0.1592, 0.25, 0.0745], ["Yb", "4c", 0.0087, 0.25, 0.7077], ["Bi", "4c", 0.2669, 0.25, 0.4037]], "relaxed_in": "r²SCAN+rVV10", "starting_structure": "a calculated one from the Materials Project"}, "values": {"net_doping_per_cm3": [1e+18, 1e+19, 1e+20, 1e+21], "seebeck_coefficient_microvolt_per_K": {"300 K": [-71, -71, -72, -83], "600 K": [-75, -75, -76, -84], "900 K": [-73, -73, -74, -80]}, "seebeck_coefficient_with_scattering_by_density_of_states_microvolt_per_K": {"300 K": [-92, -92, -95, -120], "600 K": [-61, -61, -63, -75], "900 K": [-43, -43, -44, -52]}, "seebeck_coefficient_by_axis_microvolt_per_K": {"a": {"300 K": [null, null, null, null], "600 K": [-70, -71, -71, -77], "900 K": [-77, -77, -78, -83]}, "b": {"300 K": [null, null, null, null], "600 K": [-80, -80, -81, -90], "900 K": [-74, -74, -74, -82]}, "c": {"300 K": [-64, -64, -65, -76], "600 K": [-71, -71, -72, -79], "900 K": [-71, -71, -71, -77]}}, "conductivity_over_relaxation_time_1e18_per_ohm_m_s": {"300 K": [32, 32, 31, 25], "600 K": [62, 62, 61, 54], "900 K": [86, 86, 85, 79]}, "conductivity_over_relaxation_time_by_axis_1e18_per_ohm_m_s": {"a": {"300 K": [null, null, null, null], "600 K": [34, 34, 34, 30], "900 K": [48, 48, 48, 44]}, "b": {"300 K": [null, null, null, null], "600 K": [86, 86, 85, 74], "900 K": [120, 120, 120, 110]}, "c": {"300 K": [36, 36, 35, 28], "600 K": [65, 65, 64, 57], "900 K": [89, 89, 88, 81]}}, "undoped_seebeck_coefficient_microvolt_per_K": {"300 K": -71, "600 K": -75, "900 K": -73}, "undoped_seebeck_coefficient_with_scattering_by_density_of_states_microvolt_per_K": {"300 K": -92, "600 K": -61, "900 K": -43}, "undoped_seebeck_coefficient_by_axis_microvolt_per_K": {"a": {"300 K": null, "600 K": -70, "900 K": -77}, "b": {"300 K": null, "600 K": -80, "900 K": -74}, "c": {"300 K": -64, "600 K": -71, "900 K": -71}}, "undoped_conductivity_over_relaxation_time_1e18_per_ohm_m_s": {"300 K": 32, "600 K": 62, "900 K": 86}, "undoped_conductivity_over_relaxation_time_by_axis_1e18_per_ohm_m_s": {"a": {"300 K": null, "600 K": 34, "900 K": 48}, "b": {"300 K": null, "600 K": 86, "900 K": 120}, "c": {"300 K": 36, "600 K": 65, "900 K": 89}}, "undoped_carriers_of_each_sign_per_cm3": {"300 K": 6e+20, "600 K": 1.3e+21, "900 K": 2.1e+21}, "fermi_level_below_the_valence_band_top_eV": {"300 K": [0.09, 0.09, 0.09, 0.12], "600 K": [0.01, 0.01, 0.01, 0.03], "900 K": [-0.07, -0.07, -0.07, -0.04]}, "conductivity_mass_in_electron_masses": {"300 K": [5.9, 5.9, 6.4, 11], "600 K": [34, 34, 35, 40], "900 K": [89, 89, 90, 94]}, "seebeck_mass_in_electron_masses": {"300 K": [1.8, 1.9, 1.9, 2.3], "600 K": [5.1, 5.1, 5.1, 5.2], "900 K": [6.8, 6.8, 6.8, 6.8]}, "overlap_of_these_bands_eV": 0.21}, "ground_state": {"method": "r²SCAN+rVV10", "program": "dft", "energy_above_hull_meV_per_atom": 0, "magnetic_order": "none"}, "notes_on_the_results": {"notes": ["Those differ slightly, which adds to the error of any difference between the runs, and can by itself fail a check.", "The undoped crystal's own electrons and holes change the coefficient by 10 μV/K or more up to 10²¹ per cm³ at 300 K, up to 10²¹ at 600 K and up to 10²¹ at 900 K, and the second set's often at heavier doping and lower temperature too. Those values, of which some even have their sign reversed, hang on the overlap, and on giving electrons and holes the same relaxation time. r²SCAN can close a real gap.", "The holes are so heavy that they may hop rather than move in bands, which the calculation assumes.", "The bands have an overlap of 0.21 eV, against an overlap of 0.15 eV without spin–orbit coupling. A narrow gap or an overlap can change much with the method, and these results with it. r²SCAN puts empty f bands too low and filled ones too high, so these results would be unreliable if the narrow f bands of Yb lay near a band edge, which this calculation doesn't tell.", "Within 0.3 eV of their top, the valence bands have maxima at Γ (one valley), at a point near k = (0, 0.08, 0) (2 valleys, 0.04 eV lower), at Γ (one valley, 0.12 eV lower), at the zone-boundary point k = (0.5, 0, 0) (one valley, 0.21 eV lower) and further off at other points. Here k is in the reciprocal axes of the conventional cell. Valleys with a barrier of under 15 meV between them count as one. Where two bands cross, the interpolation can make the crossing look like a valley.", "The holes are so heavy that their band is probably the f band of Yb, so these values are unreliable.", "The sums count the calculated bands' states within 1.2 eV of the band edges, with BoltzTraP2's limit on the Fermi function's argument (fd._FD_XMAX) set to 60. For the second set, our script finds the mean squared velocity at each energy in bins of 0.005 meV, on up to eight randomly shifted k-meshes.", "BoltzTraP2 interpolated the bands from 2,181 k-points that symmetry leaves distinct, and misses further points near the edges by about 1 meV. The crystal's lattice planes lie up to 8.3 Å apart, so each k-point near a band edge was put on a line of 12 across the zone, at right angles to those planes. As a check, the sums were repeated with lines of half as many, and with a Fourier series that is smoother from one line to the next, and on a coarser mesh of the interpolated bands, each time with other random shifts. That changes the given tables of Seebeck coefficients and conductivities by 5% or less, with a coefficient's size taken as at least 86 μV/K and at most 500. Any that it changes by over 5%, or doesn't give, is null, as is an axis's coefficient wherever its conductivity is. So is any mass or power factor that rests on one, or itself changes by over 10%, or whose best doping isn't settled.", "If the real crystal has a gap, even HSE06 may leave it too narrow or closed, since the structure was relaxed without one, which can move the bonds that set it.", "The undoped values hang on the overlap, and the coefficient above all on the assumption that electrons and holes have the same relaxation time.", "No doping that was calculated gives the coefficient the carriers' own sign, so they have no power factor.", "The remaining notes are on the crystal's structure and ground state.", "r²SCAN puts ytterbium's filled 4f states too high, which often closes a gap. In that functional the crystal's electrons nearly fill whole bands, so the real one may well be a semiconductor."]}, "run_times": {"this_property": ["r²SCAN single point (12 atoms, 45 k-points): 13 s on 4 vCPUs (Intel Xeon).", "r²SCAN single point (12 atoms, 320 k-points): 8 s on 16 vCPUs (AMD EPYC).", "r²SCAN single point with band energies, 2 runs (12 atoms, 160 k-points): 16 s (bands at 160 k-points) and 16 s (bands at 457 k-points) on 16 vCPUs (AMD EPYC).", "r²SCAN single point with band energies, 2 runs (12 atoms, 160 k-points): 31 s (bands at 21 k-points) and 32 s (bands at 15 k-points) on 4 vCPUs (Intel Xeon).", "r²SCAN+SOC single point with band energies, 6 runs (12 atoms, 200 k-points): from 31 s (bands at 36 k-points) to 1.9 min (bands at 129 k-points) on 16 vCPUs, summing to 7.4 min.", "r²SCAN+SOC single point with band energies, 7 runs (12 atoms, 200 k-points): from 8.2 min to 15 min (both of those: bands at 213 k-points) on 16 vCPUs (Intel Xeon), summing to 71 min.", "BoltzTraP2, band interpolation and Boltzmann transport, 4 runs (12 atoms, 24 bands): from 38 s to 91 s (both of those: 2,181 irreducible k-points) on 4 vCPUs (Intel Xeon), summing to 4.8 min.", "BoltzTraP2, band interpolation and search for valleys (12 atoms, 24 bands, 699 irreducible k-points): 17 s on 4 vCPUs (AMD EPYC).", "Together these used 22 vCPU-hours."]}}